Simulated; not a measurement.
{"formula": "RbAuUSe2S", "space_group": "C2/m", "property": "Bader charges", "method": {"name": "r²SCAN+rVV10, with Bader's analysis of the density", "program": "our DFT code", "known_error": "In our tests on over 100 crystals, our DFT code's and VASP's mean charges of an element differed by 0.01 e in the median, and by about 0.3 e at most, in perchlorates, where our DFT code's match a calculation with all the electrons."}, "notes": ["Sites are numbered by element in the order of the structure's list, and are given only where an element's atoms differ by 0.05 e or more.", "A Bader charge is not an oxidation state: in a salt it's usually smaller, and in an alloy it also counts how the atoms share the space.", "Our own script averages the atoms' charges, and gives any maximum of the density on a bond between two like atoms of a non-metal or metalloid to those atoms.", "The values leave out spin–orbit coupling.", "The remaining notes are on the crystal's structure and ground state.", "A partly filled 5f shell has several states in r²SCAN, and a calculation can end in one that is up to 0.1 eV per atom above the lowest, with another gap and another ranking of the magnetic orders.", "The ground state's moments on uranium are the spins alone, without the orbital moments that spin–orbit coupling brings. The real moments on uranium, and their order, may be quite different, or they may vanish.", "r²SCAN puts the filled 5f levels of uranium too high and the empty ones too low, so the real gap may be much wider than r²SCAN's.", "With spin–orbit coupling a gap in r²SCAN+rVV10 is usually too narrow, so it needn't be nearer the real one than the gap without.", "r²SCAN+rVV10 can choose the wrong magnetic order, or give one to a crystal that really has none."], "caution": "Some of these results are doubtful; see the notes after them.", "structure": {"cell": {"a": 14.837, "b": 4.139, "c": 10.683, "beta": 90.75}, "sites": [["Rb", "4i", 0.2495, 0, 0.2671], ["Au", "4i", 0.4535, 0, 0.75], ["U", "2a", 0, 0, 0], ["U", "2c", 0, 0, 0.5], ["Se", "4i", 0.0689, 0, 0.7504], ["Se", "4i", 0.368, 0, 0.9537], ["S", "4i", 0.3818, 0, 0.542]], "relaxed_in": "r²SCAN+rVV10", "starting_structure": "a calculated one from the Open Quantum Materials Database"}, "values": {"mean_charges_e": null}, "ground_state": {"method": "r²SCAN+rVV10", "program": "our DFT code", "energy_above_hull_meV_per_atom": 6, "magnetic_order": "antiferromagnetic"}, "notes_on_the_results": {"notes": ["A run for this analysis departs from the ground state's: a moment differs by 3.90 μB. So one of the two isn't converged, or they are in different states. For that reason its figures, which follow, don't count as the crystal's values.", "Bader charges, in e, as each element's mean: Rb +0.82, Au −0.14, U +2.00, Se −0.84 and S −1.00.", "Where an element's atoms differ, their charges by site are: U1 +1.96 and U2 +2.04.", "The atoms' regions have mean volumes, in Å³, of: Rb 27.2, Au 23.3, U 20.0, Se 31.5 and S 30.4.", "The remaining notes are on the crystal's structure and ground state.", "In its magnetic order, a distortion shifts atoms by up to 0.02 Å, which is averaged out in the structure that is given.", "The ground state's band edges weren't searched for again with spin–orbit coupling, so its gap with that may be too wide."]}, "run_times": {"this_property": ["Our DFT code, r²SCAN+rVV10 single point with Bader charges, with its SCF unconverged (48 atoms, 40 k-points, spin-polarised): 40 min on 16 vCPUs (Intel Xeon).", "Our DFT code, r²SCAN+rVV10 single point with Bader charges (48 atoms, 40 k-points, spin-polarised): 90 min on 32 vCPUs (Intel Xeon).", "Together these used 59 vCPU-hours."]}}